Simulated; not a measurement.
{"film": "amorphous InGaZnO₄", "defect": "an oxygen vacancy", "method": "Plane-wave PAW DFT in VASP 6.6.1, with the potentials In_d, Ga_d_GW, Zn, O and H, at 450 eV, in a periodic amorphous cell of about 72 metal atoms, made self-consistent at the one k-point (¼, ¼, ¼). Each run begins with a rough one in PBEsol, which in a charged cell gives a BRMIX warning, as it starts from neutral atoms. Every run is a single point at a structure that r²SCAN relaxed in our DFT code, in a cell that a learned potential had quenched. A defect's structure is a minimum from a search about one site. It needn't be the lowest there, nor its charge the stable one. The cell has one defect for about 100 O, and a uniform background cancels any charge. Its O are matched to the perfect film's by the least movement, which also names any vacant site, and a distance from the defect is from the nearest of that site and its H. The O K edge is the absorption of X-rays by one O's 1s electron, in the dipole approximation, as the mean of three polarisations. The cell is made self-consistent, without spin, with a whole 1s electron or half of one taken from that O and from the cell, in the meta-GGA r²SCAN or LAK. With that density held, the empty levels are found at four special k-points. A line's energy is its level, plus the cost in total energy of the whole hole in the same functional, plus one constant for each method, which puts crystalline ZnO's highest peak at 537.6 eV, the median of seven published spectra, which span 1.1 eV. Lines are Gaussians, 1 eV wide at half height, and there are no vibrations or excitations of a second electron. Everything is for 528 to 548 eV. The edge is where the cross-section first reaches 0.25 Mb, the mean energy is weighted by it, and a peak is a maximum that stands out by 3% of the highest. An initial-state shift is the depth of r²SCAN's 1s level with no hole, less the mean in the perfect cell. For that, the levels of the half of the atoms that lie furthest from the defect are aligned with the perfect cell's. The O is the hydroxyl's, or at a vacancy the one within 4 Å whose level the vacancy changes most, up or down. It's compared with the O at the same site of the perfect film. A film's spectrum would be the mean over all its O. The initial-state shifts aren't corrected for the charged defect's periodic images or background. In, Ga and Zn count as bonded to O within 2.65, 2.35 and 2.5 Å, and to H within 2.45, 2.2 and 2.25, and H to O within 1.3.", "film's_making": "The film is modelled by 8 cubic, periodic and stoichiometric cells of 168 atoms, with no surface and no hydrogen of their own. A learned potential cooled each from a melt, at 10 K/ps from 1,900 to 700 K, at no pressure. r²SCAN relaxed the cells to zero pressure, though a cube keeps a shear stress of about 1 GPa, and aged them: it put a vacancy (neutral, and +2) or a proton at each O, or a hydride beside each metal atom, relaxed, undid that and relaxed again, and kept any form that was over 0.04 eV lower with no O–O or metal–metal bond. A wider search can still find lower ones. A sputtered or ALD film isn't made so, and its structure may differ.", "known_errors": "At three sites in r²SCAN with a whole hole, a 3×3×3 mesh in place of the four k-points changed the cross-section by 1% on average, and moved the edge and peaks by at most 0.1 eV, though a faint peak can come or go. No larger cell was tried, and no second code has repeated a spectrum.", "lab_check": "Six measured peaks of crystalline β-Ga₂O₃, In₂O₃ and Mg(OH)₂ were compared with our nearest ones. On the scale that we had fixed beforehand, from the highest peaks of ZnO and MgO, r²SCAN's with a whole hole were 1.0 eV off on average, or 30% of the peaks' spacing, which misses our bar of 15%. That matched different peaks of MgO, so after seeing the spectra we set the scale here on ZnO alone. On it the miss is 0.5 eV (15%) with a whole hole in either functional, which is no fresh test. Half a hole does as well on the oxides, but gives no separate first peak in the hydroxide. The heights weren't checked, and we found no measured spectrum of a film like these or of a defect.", "series": "O K edges: oxygen vacancies in amorphous InGaZnO₄", "cell": {"name": "cell 1, site 119", "atoms_with_no_defect": "In24 Ga24 Zn24 O96", "side_Å": 12.93, "film's_density_g/cm³": 5.84}, "charge": "+2", "metals_about_the_vacant_site_in_the_perfect_film": "In2Ga", "atoms_within_4_Å_of_the_defect_or_described_below,_by_their_numbers_in_this_cell,_xyz_in_Å": "the vacant site: 0.00 0.00 0.00; In 18: 2.06 0.05 1.09; O 105: -0.27 -0.48 2.28; In 14: -0.25 -2.18 1.15; O 88: 1.80 -2.01 0.56; O 131: 0.21 1.56 -2.28; O 82: 2.43 1.39 -0.41; O 99: 0.12 2.85 0.71; Ga 37: -1.66 2.40 0.75; O 115: 0.42 -2.19 -2.03; O 112: -1.70 -2.51 -0.17; O 159: -2.27 1.87 -0.90; In 12: 0.08 -0.35 -3.17; Ga 38: 2.04 1.56 -2.22; O 80: 1.65 1.20 2.79; O 142: -2.47 1.44 2.03; Ga 35: -3.11 0.38 -1.72; Ga 29: 2.10 -2.59 -1.34; O 78: -1.99 -0.28 -3.01; Ga 26: 1.05 2.87 2.28; O 166: 2.18 -0.08 -3.15; Ga 39: -0.96 -3.45 -1.61; In 6: -2.30 -0.31 3.17", "O": "atom 105", "is": "the most changed O within 4 Å", "neighbours_(and_how_many_O_each_metal_has)": "Ga at 2.03 Å (5 O), In at 2.04 Å (4 O), In at 2.22 Å (6 O)", "from_the_defect_Å": 2.34, "in_the_perfect_film": "Ga at 1.93 Å (5 O), In at 2.05 Å (5 O), In at 2.10 Å (6 O), Zn at 2.34 Å (5 O)", "moved_from_there_Å": 0.55, "initial-state_shift_in_r²SCAN_eV": 0.51, "of_which_the_change_from_the_perfect_film_eV": 0.8, "absorption_in_the_perfect_film": {"cross-section_in_Mb_at_every_0.5_eV_from_528_eV": {"r²SCAN, whole hole": "0.00 0.00 0.00 0.00 0.00 0.02 0.05 0.13 0.25 0.46 0.74 0.98 0.99 0.81 0.74 0.70 0.58 0.50 0.51 0.53 0.56 0.66 0.73 0.73 0.79 0.79 0.75 0.76 0.70 0.63 0.58 0.49 0.42 0.38 0.32 0.28 0.27 0.27 0.28 0.28 0.27", "r²SCAN, half a hole": "0.00 0.00 0.00 0.00 0.01 0.04 0.10 0.16 0.25 0.43 0.70 0.93 0.95 0.87 0.87 0.78 0.66 0.62 0.60 0.57 0.64 0.71 0.70 0.78 0.92 0.95 0.93 0.91 0.92 0.89 0.75 0.64 0.57 0.48 0.39 0.36 0.35 0.34 0.33 0.31 0.29", "LAK, whole hole": "0.00 0.00 0.00 0.00 0.00 0.02 0.06 0.14 0.27 0.49 0.75 0.94 0.91 0.76 0.71 0.67 0.56 0.49 0.50 0.51 0.53 0.61 0.68 0.68 0.76 0.76 0.71 0.71 0.69 0.64 0.59 0.50 0.42 0.38 0.32 0.28 0.27 0.27 0.27 0.28 0.26"}, "peaks_in_eV_(and_Mb)": {"r²SCAN, whole hole": "533.7 (1.02), 540.2 (0.80)", "r²SCAN, half a hole": "533.8 (0.97), 540.4 (0.95)", "LAK, whole hole": "533.7 (0.96), 540.2 (0.78)"}, "edge_eV": {"r²SCAN, whole hole": 532.0, "r²SCAN, half a hole": 531.99, "LAK, whole hole": 531.95}, "mean_energy_eV": {"r²SCAN, whole hole": 538.82, "r²SCAN, half a hole": 539.12, "LAK, whole hole": 538.83}}, "absorption_with_the_defect": {"cross-section_in_Mb_at_every_0.5_eV_from_528_eV": {"r²SCAN, whole hole": "0.00 0.00 0.00 0.00 0.04 0.16 0.24 0.37 0.68 0.79 0.73 0.84 0.98 0.85 0.65 0.59 0.55 0.53 0.55 0.57 0.56 0.56 0.61 0.56 0.48 0.44 0.44 0.49 0.58 0.61 0.60 0.55 0.42 0.33 0.27 0.26 0.29 0.31 0.31 0.31 0.32", "r²SCAN, half a hole": "0.00 0.00 0.00 0.01 0.06 0.18 0.29 0.44 0.69 0.85 0.81 0.92 1.03 0.92 0.80 0.73 0.66 0.67 0.68 0.66 0.68 0.78 0.76 0.62 0.57 0.55 0.56 0.63 0.68 0.73 0.76 0.63 0.48 0.37 0.32 0.33 0.35 0.36 0.34 0.34 0.36", "LAK, whole hole": "0.00 0.00 0.00 0.01 0.06 0.20 0.23 0.40 0.71 0.76 0.71 0.82 0.90 0.78 0.63 0.59 0.56 0.52 0.53 0.55 0.53 0.52 0.56 0.55 0.48 0.44 0.44 0.47 0.56 0.61 0.61 0.54 0.41 0.32 0.27 0.26 0.28 0.30 0.30 0.30 0.32"}, "peaks_in_eV_(and_Mb)": {"r²SCAN, whole hole": "532.4 (0.79), 534.0 (0.98), 539.0 (0.61), 542.4 (0.61)", "r²SCAN, half a hole": "532.5 (0.85), 534.0 (1.03), 538.7 (0.80), 542.8 (0.76)", "LAK, whole hole": "532.3 (0.78), 534.0 (0.90), 537.5 (0.55), 539.2 (0.57), 542.7 (0.61)"}, "edge_eV": {"r²SCAN, whole hole": 531.07, "r²SCAN, half a hole": 530.83, "LAK, whole hole": 531.13}, "mean_energy_eV": {"r²SCAN, whole hole": 538.24, "r²SCAN, half a hole": 538.33, "LAK, whole hole": 538.21}}, "change_from_the_perfect_film_eV": {"edge": {"r²SCAN, whole hole": -0.93, "r²SCAN, half a hole": -1.15, "LAK, whole hole": -0.82}, "mean energy": {"r²SCAN, whole hole": -0.58, "r²SCAN, half a hole": -0.8, "LAK, whole hole": -0.62}}, "run_times": ["r²SCAN ground state, with core levels and field gradients, in VASP, 2 runs (167 to 168 atoms): 577 to 793 s each on 16 vCPUs (AMD EPYC).", "r²SCAN single point with a core hole, and its absorption at that density, in VASP, 2 runs (167 to 168 atoms): 2,538 to 3,861 s each on 16 vCPUs (AMD EPYC, Intel Xeon).", "r²SCAN single point with half a core hole, and its absorption at that density, in VASP, 2 runs (167 to 168 atoms): 2,385 to 2,981 s each on 16 vCPUs (AMD EPYC, Intel Xeon).", "LAK single point with a core hole, and its absorption at that density, in VASP, 2 runs (167 to 168 atoms): 3,163 to 3,995 s each on 16 vCPUs (AMD EPYC).", "LAK ground state, with core levels and field gradients, in VASP, 2 runs (167 to 168 atoms): 547 to 1,110 s each on 16 vCPUs (AMD EPYC)."]}